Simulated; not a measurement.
{"formula": "SrCa5S6", "space_group": "C2/m", "property": "point defect", "of": {"defect": "N on S's site", "site": ["S", "8j", 0.2446, 0.3294, 0.746]}, "method": {"name": "r²SCAN supercell at one k-point, searched from several starting structures in PBEsol, corrected for its size, and set against HSE06's band edges", "program": "VASP 6.6.1, with our DFT code for the band edges and the permittivity, our DFT code for the search for higher spins, and pydefect 0.10.1 for the correction", "known_error": "Twenty-four acceptors' levels were 0.26 eV from measured ones on average, and mostly too deep; formation energies were 0.5 eV off for Schottky and Frenkel pairs, nearly all in halides, and a like calculation of neutral oxygen vacancies was 0.8 eV off."}, "notes": ["The remaining notes are on the crystal's structure and ground state.", "The gap in r²SCAN is typically 20 to 30% too narrow, by our tests."], "structure": {"cell": {"a": 7.053, "b": 12.215, "c": 7.05, "beta": 109.49}, "sites": [["Sr", "2a", 0, 0, 0], ["Ca", "2d", 0, 0.5, 0.5], ["Ca", "4g", 0, 0.3331, 0], ["Ca", "4h", 0, 0.1664, 0.5], ["S", "4i", 0.2561, 0, 0.7447], ["S", "8j", 0.2446, 0.3294, 0.746]], "relaxed_in": "r²SCAN", "starting_structure": "a calculated one from the Alexandria database"}, "values": {"host_band_gap_eV": 3.42, "stable_charges": null, "transition_levels": [{"charges": "+3/+2", "above_valence_band_eV": null, "below_conduction_band_eV": null}, {"charges": "+2/0", "above_valence_band_eV": null, "below_conduction_band_eV": null}, {"charges": "0/-1", "above_valence_band_eV": 1.44, "below_conduction_band_eV": 1.99}], "formation_energy_with_fermi_level_at_valence_band_top_eV": {"+3": null, "+2": null, "+1": null, "0": 1.65, "-1": 3.08}, "formation_energy_with_fermi_level_in_mid_gap_eV": 1.37, "growth_for_these_energies": {"favours_the_defect": "most", "chemical_potentials_from_elements_at_0_K_eV": {"N": -1.03, "S": -4.02}, "in_equilibrium_with": ["the phases into which the crystal would decompose, in its place", "N₂ gas at 1000 K and 1 bar", "solid CaS from the Materials Project", "solid Ca₃N₂ from the Materials Project"]}, "unpaired_electrons": {"+3": null, "+2": null, "0": 1, "-1": 0}, "capture_of_a_carrier": {"charge_before": 0, "captures": "electron", "zero_phonon_line_eV": 1.99, "relaxation_energy_eV": 0.78, "mean_phonon_energy_meV": 27, "huang_rhys_factor": 29.4, "classical_barrier_to_nonradiative_capture_eV": 0.46, "emission_peak_if_radiative_eV": 1.2, "emission_width_at_300_K_eV": 0.49}}, "ground_state": {"method": "r²SCAN", "program": "our DFT code", "energy_above_hull_meV_per_atom": 10, "magnetic_order": "none"}, "notes_on_the_results": {"notes": ["Charges from +3 to −1 were calculated, in a supercell of 48 atoms whose images lie 10.8 Å apart. There, at one mean-value k-point, away from Γ, VASP relaxed 22 defect structures with PBEsol, and then, with r²SCAN, the best at each charge that the defect held. A relaxation stops, often at its first step in the second functional, once it is predicted to gain under 4 meV more in the first or 8 meV in the second, and that gain is counted. One that runs out of steps may have up to 50 meV left. The size correction (after Kumagai and Oba) uses a static permittivity of 11.0. Of two sites it is on the one that is lowest at a charge of −1, by 0.02 eV in PBEsol. Its other charges were started only there, and on another site its levels may differ.", "Aligned by the mean electrostatic potential, HSE06's valence-band top lies 0.40 eV below r²SCAN's, and its conduction-band bottom 0.21 eV above r²SCAN's, whose gap is 2.82 eV with the supercell's settings. Unless it is said below, a deep level stays put while those edges move, so its depth changes by that edge's shift.", "At a charge of −1, it has 5 Ca at 2.49 to 2.59 Å and 1 Sr at 2.74 Å, where S had 5 Ca at 2.82 to 2.89 Å and 1 Sr at 2.94 Å. At a charge of 0, with one unpaired electron and 89% of the atoms' spin on one N, it has 1 Sr at 2.71 Å and 5 Ca at 2.71 to 2.81 Å, where S had 5 Ca at 2.82 to 2.89 Å and 1 Sr at 2.94 Å. At a charge of +2, with one unpaired electron and 78% of the atoms' spin on one N, it has 1 S at 1.68 Å and 2 Ca at 2.31 Å, where S had 5 Ca at 2.82 to 2.89 Å and 1 Sr at 2.94 Å (of which 1 Sr is now 4.75 Å away and 3 Ca are now 3.70 to 4.89 Å away), and lies 2.1 Å off the site. At a charge of +3, with two unpaired electrons and 64% of the atoms' spin on one N, it has 1 S at 1.58 Å and 2 Ca at 2.43 Å, where S had 5 Ca at 2.82 to 2.89 Å and 1 Sr at 2.94 Å (of which 1 Sr is now 5.15 Å away and 3 Ca are now 3.98 to 5.28 Å away), and lies 2.5 Å off the site.", "These energies put the crystal 10 meV per atom above its competing phases of other formulas, which is within the functional's error, so it is taken as level with them, which narrows the chemical potentials' range or fixes them.", "Where a closed shell's last filled and first empty orbitals lay close in energy and were at least partly localised, our DFT code relaxed it in r²SCAN both without spin and as a triplet. For the charge of +3, where they lay 0.32 eV apart, the triplet was then relaxed in VASP too, and there it lies 0.47 eV lower than the closed shell, and so takes its place. No state with opposed spins and no net moment was sought.", "At a charge of 0 the defect can capture an electron from the conduction-band bottom, which frees 1.99 eV. The atoms then move, by 2.7 amu^½ Å in mass-weighted distance, and give 0.78 eV to phonons, so the emission peaks at 1.20 eV. Of that relaxation, 0.26 eV is the correction for the cell's size, mostly for the ions' polarisation beyond it. The motion and its forces are only those within the cell. By the forces that set off that motion, the phonons' mean energy is 27 meV, and so the Huang–Rhys factor is 29. That makes the band 0.34 eV wide at half its height in the cold, and 0.49 eV at 300 K. The two states' parabolas cross 0.46 eV up, which is the classical barrier to capture without light. Any error in HSE06's gap passes into these energies. Stiff modes rule the phonons' mean energy, so the Huang–Rhys factor is a lower bound. In our tests in GaN, this method's emission peaks were 0.15 to 0.9 eV too low.", "N₂ is taken as no richer than at 1000 K and 1 bar, and all else is at 0 K. With the Fermi level less than 0.34 eV below the conduction-band bottom its energy is below zero, so it would form until it had pushed the Fermi level back.", "Each charge's spin was chosen at a k-point that splits degenerate levels, and in PBEsol unless another came close there or a triplet was run as above, so a higher one may be the true one. At a charge of +2 and +3 it has moved so far that it is really an interstitial beside a vacancy. Only the nearest neighbours are listed, so longer bonds may be left out. HSE06 often makes so wide a gap too narrow, by a few tenths of an eV or, in the widest, by over 2 eV, so levels may lie further from one edge or both than is given, and one just inside the true gap may be missed. The edges' error also passes into the formation energies of charged states, and of those with a shallow or localised carrier.", "With two or more holes, this defect may have a lower structure than the search found, since the atoms around it can then bond or move in more ways than were tried. So the values that this is likeliest to change aren't given, and the others are for the structures that were found."]}, "run_times": {"this_property": ["Our DFT code, r²SCAN single point (12 atoms, 36 k-points): 7 s on 4 vCPUs (AMD EPYC).", "Our DFT code, HSE06 single point with band energies (12 atoms, 36 k-points, bands at 1 k-point): 30 s on 16 vCPUs (AMD EPYC).", "Our DFT code, r²SCAN single point with band energies (12 atoms, 4×4×4 k-mesh, bands at 4 k-points): 8 s on 4 vCPUs (AMD EPYC).", "Our DFT code, r²SCAN DFPT Γ-point phonons, permittivity and Born charges with their ground state (12 atoms, 36 k-points, further k-points of its own for the field's response): 26 s on 16 vCPUs (AMD EPYC).", "pydefect, finite-size charge corrections, 28 runs: 2 to 4 s each on 4 vCPUs, summing to 67 s.", "Our DFT code, r²SCAN relaxation of a supercell's atoms, to compare its spins, 2 runs (48 atoms, 1 k-point): 59 s (3 steps) and 2.4 min (spin-polarised, 4 steps) on 4 vCPUs (Intel Xeon).", "Its runs, timed or not, include those on the perfect crystal, and any on an element, but not those behind its hull of competing phases."]}}